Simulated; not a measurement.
{"formula": "K2Cu2TiTe4", "space_group": "C222", "property": "spin–orbit splittings at the band edges", "method": {"name": "r²SCAN with spin–orbit coupling", "program": "dft", "known_error": "In our tests on 11 semiconductors with no atom heavier than tellurium, r²SCAN's split-off energies were typically 5% under the measured ones (in Carrier and Wei, arXiv:cond-mat/0403409), while its gaps are usually too narrow, and its spin splittings have had only one test against measurement (Sakano et al., arXiv:1205.3005)."}, "notes": ["The bands, and so the gap, were made self-consistent with spin–orbit coupling, with no atom moved.", "Coordinates of k are in the reciprocal axes of the conventional cell.", "The remaining notes are on the crystal's structure and ground state.", "r²SCAN+rVV10 puts Cu's and Ag's filled d levels too high, so such a compound's gap is typically 0.6 to 1.1 eV too narrow, and can close."], "values": {"r²SCAN_gap_without_the_coupling_eV": 0.96, "r²SCAN_gap_with_the_coupling_eV": 0.95, "valence_top_at": "near k = (0.03, 0, 0.49)", "conduction_bottom_at": "zone-boundary point k = (0, 1, 0)", "valence_spin_splitting_meV": 11, "valence_spin_splitting_coefficient_α_eV_Å": 0.2, "conduction_spin_splitting_meV": 0, "conduction_spin_splitting_coefficient_α_eV_Å": 0.11}, "structure": {"cell": {"a": 6.034, "b": 14.208, "c": 6.029}, "sites": [["K", "4k", 0.25, 0.25, 0.2474], ["Cu", "2a", 0, 0, 0], ["Cu", "2c", 0.5, 0, 0.5], ["Ti", "2b", 0, 0.5, 0], ["Te", "8l", 0.2516, 0.395, 0.7485]], "relaxed_in": "r²SCAN+rVV10", "starting_structure": "a guess, made by putting other elements into another crystal's structure, and relaxing or resizing it with learned potentials"}, "ground_state": {"method": "r²SCAN+rVV10", "program": "dft", "energy_above_hull_meV_per_atom": 0, "magnetic_order": "none"}, "notes_on_the_results": {"notes": ["Without the coupling, neither edge is a threefold level that lies clear of the other bands, so no split-off energy is given.", "Spins at the valence edge: the band's two branches lie 11 meV apart. The edge lies 0.030 Å⁻¹ from the zone-boundary point k = (0, 0, 0.5), where time reversal makes them meet, and 1.9 meV higher than the band there. Near that point they part by 2αk, with a linear coefficient α of 0.20 eV Å along [1 0 0] and 0.11 across it. The spins point towards the point or away from it, in a radial pattern. Their component along any one axis makes up at most 66% of their squared length, with each direction of k weighted by its splitting squared. Rashba's pattern makes up 0% of the spins' squared length, with the same weights.", "Spins at the conduction edge: the band's two branches lie within 1 meV of each other. Near the zone-boundary point k = (0, 1, 0) they part by 2αk, with a linear coefficient α of 0.11 eV Å along [1 0 0], under 0.05 along [0 0 1], and next to nothing at right angles to both. The spins turn the opposite way to k as k goes round the point, in Dresselhaus's pattern. Their component along any one axis makes up at most 85% of their squared length, with each direction of k weighted by its splitting squared. Rashba's pattern makes up 0% of the spins' squared length, with the same weights."]}, "run_times": {"this_property": ["r²SCAN single point, 2 runs (9 atoms): 14 s (36 k-points) and 26 s (144 k-points) on 4 vCPUs (Intel Xeon).", "r²SCAN single point with band energies, 3 runs (9 atoms, 36 k-points): from 25 s (bands at 7 k-points) to 57 s (bands at 64 k-points) on 4 vCPUs (Intel Xeon), summing to 1.9 min.", "r²SCAN+SOC single point with band energies (9 atoms, 36 k-points, with a search for the band edges over many further k-points): 63 s on 16 vCPUs (Intel Xeon).", "Together these used 27 vCPU-minutes."]}}